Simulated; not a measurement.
{"formula": "YFe6Ge6", "space_group": "Immm", "property": "magnetic ground state among collinear orders", "method": {"name": "r²SCAN", "program": "dft", "known_error": "On metals of V to Ni other than oxides and halides in our tests, it told rightly whether a magnet has a net moment or is an antiferromagnet in 82 of 96, made strong magnets' net moments 14% too large on average, and gave moments to 13 of 22 that have no magnetic order. Its competing phases and elements may have used any of our builds. Put on one zero, their energies agreed within 0.13 meV per atom in nine of ten, but about one magnetic run in fifty ended in another state."}, "notes": ["The moments are spins alone, and a site's is that within a sphere whose radius is about 0.4 of its atom's shortest bond.", "A label such as Fe1 counts that element's sites, in the structure's order.", "r²SCAN puts the magnetic metals Cr, Fe and Co too low in energy beside many of their compounds, so one that has been made can seem unstable, most of all where that element is among its competing phases.", "Plain r²SCAN's moments in the antiferromagnetic metals that we tested were about right where the measured ones are large, but 1 to 2 μB too high where those are about 2 μB or less. Plain r²SCAN also gives moments, small or large, to many metals that have no magnetic order."], "caution": "Some of these results are doubtful; see the notes after them.", "structure": {"cell": {"a": 5.127, "b": 8.172, "c": 8.85}, "sites": [["Y", "2a", 0, 0, 0], ["Fe", "4h", 0, 0.2481, 0.5], ["Fe", "8k", 0.25, 0.25, 0.25], ["Ge", "4g", 0, 0.347, 0], ["Ge", "4i", 0, 0, 0.336], ["Ge", "4j", 0.5, 0, 0.1676]], "relaxed_in": "r²SCAN", "starting_structure": "a calculated one from the Alexandria database"}, "values": {"magnetic_order": "antiferromagnetic", "kind_of_order_is_decided_in_this_method": true, "net_moment_μB_per_formula_unit": 0.0, "site_moments_μB": {"Fe1": [2.55, -2.55], "Fe2": [2.55, -2.55], "Ge1": [0.03, -0.03]}, "list_of_orders": [{"order": "the ground state's order (spins opposed in none of the Fe1–Fe2 pairs at 2.55 Å, all of the Fe1–Fe1 pairs at 4.09 Å and all of the Fe2–Fe2 pairs at 4.12 Å)", "energy_meV_per_magnetic_atom": -3.5}, {"order": "parallel spins", "energy_meV_per_magnetic_atom": 0}, {"order": "spins opposed in half of the Fe1–Fe2 pairs at 2.55 Å, none of the Fe1–Fe1 pairs at 4.09 Å and all of the Fe2–Fe2 pairs at 4.12 Å", "energy_meV_per_magnetic_atom": 120}, {"order": "spins opposed in all of the Fe1–Fe2 pairs at 2.55 Å, all of the Fe1–Fe1 pairs at 4.09 Å and all of the Fe2–Fe2 pairs at 4.12 Å", "energy_meV_per_magnetic_atom": 203}]}, "ground_state": {"method": "r²SCAN", "program": "dft", "energy_above_hull_meV_per_atom": 4}, "notes_on_the_results": {"notes": ["By their coarse meshes of k-points, the list's energies can be several meV off.", "Spins are parallel out to 2.56 Å, and opposed in all of the Fe1–Fe1 pairs at 4.05 Å and in all of the Fe2–Fe2 pairs at 4.09 Å. The spins form alternating (010) layers, 4.1 Å apart.", "This is the lowest state found from 19 collinear starts. The list's distances and energies, per Fe, are from rougher runs with fewer k-points, on the structure relaxed from parallel spins. With the two compared states relaxed and with the full k-points, this state lies 5.3 meV per Fe below parallel spins. The list leaves out further states, from +125 up."]}}